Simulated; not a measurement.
{"step": "SiHCl3* → SiCl3* + H*", "face": "Mo(321)", "about": "Part of a network of reactions for the thermal atomic layer deposition of Mo on itself. The slab was cut from the crystal at rev-vdW-DF2's lattice (a = 3.149 Å), and is 8.2 Å thick, with its lowest 45% of atoms held. It has narrow (110) terraces, between close-packed steps. In rev-vdW-DF2's tests of this slab with Cl, CO and an adatom, a finer k-mesh than the energies' moved an energy of adsorption by up to 0.02 eV (0.9%), a wider cell (where the site was the same) by 0.010 eV (0.5%), and more held layers by 0.007 eV (0.4%), where the percentages are of those energies' mean size.", "method": "Plane-wave PAW DFT in our DFT code. rev-vdW-DF2 made the structures and vibrations, from starts that learned potentials proposed, and r²SCAN+rVV10, optB88-vdW and RPBE are single points on those structures. optB88-vdW is close kin to rev-vdW-DF2, so their agreement shows little, and RPBE has no dispersion, so it binds large fragments too weakly. A star marks what is adsorbed. Each fragment is alone in its cell on a clean face, where a film that grows is crowded and rough. Energies are electronic, with no zero-point energy unless they say so. The slab is Mo66, with its lowest 30 atoms held, in a cell of 1.11 nm² by 27.5 Å, with a dipole correction. Its k-mesh is 2×2 shifted for structures and 3×3 for energies, which are extrapolated from a Gaussian smearing of 0.2 eV. Each energy had a search for lower electronic states. rev-vdW-DF2's also tested for a magnet, and the other methods have spin only where it found one. Wavenumbers are with the slab held still, so by the reduced mass the stretch of a bond to one of its atoms is too low, by up to about half where that atom is much the lighter. Reactants and products are each at their lowest found, and apart, from runs that aren't among those timed here. For a metal complex that any cycle doses, a whole silane, H2, O2, O3 and N2O, that is only among the forms in which it lands from the gas. Free molecules and solids were relaxed in rev-vdW-DF2 too, in cells and meshes of their own, and each method has one cutoff for them and the slab. Atoms count as bonded within 1.22 times the sum of their covalent radii plus 0.1 Å, and hollows of different stacking aren't told apart.", "search": "The learned potential PET-MAD began 36 scans and 80 guesses with the bonds half made, and refined the lowest, which it also tried at 24 other places. Another learned potential climbed from 32 copies of the lowest tops. DFT tried 2 of the lowest paths, and a lower one may exist. Moves between sites and conformers are taken to be faster than the step. One calculator jumped between all these structures, which is the likely cause of any warning on its trajectory's energy.", "known_errors": ["Against 15 barriers of small molecules on Ru, Rh, Ir and NiAl, derived from measurements (three are those of functionals that match molecular beams, one of them RPBE), the mean absolute error was 0.41 eV (46% of the mean size) in rev-vdW-DF2, 0.50 (55%) in r²SCAN+rVV10, 0.35 (39%) in optB88-vdW and 0.16 (18%) in RPBE. On average rev-vdW-DF2 put the 7 from the gas 0.56 eV (77%) too low, the 5 splittings on the surface 0.29 eV (31%) too low and the 3 recombinations 0.28 eV (22%) too high. In rev-vdW-DF2, 29 differences between them of over 0.2 eV (0.87 on average) were 58% off, and 86% had the right sign. So rev-vdW-DF2 missed our pass mark (0.2 eV and 25%, with differences under 50% off and 85% right in sign). RPBE met it. Trends between faces are barely tested. No measured case had a halogen, a precursor or a large ligand, or was on Mo or a silicide.", "A random 162 steps were searched again on PET-MAD alone, about three times as hard and from another seed. In rev-vdW-DF2 its top was over 0.1 eV lower (about 14% of a typical barrier) in 24, and that much higher in 11. Only 10 of the lower ones were converged saddles that lead to the products, and those were at most 0.5 eV lower.", "As a test of the program alone, VASP made r²SCAN+rVV10 single points on the same structures for 1099 steps of smaller fragments without spin. Its barriers differed from our DFT code's by a mean 0.004 eV (0.6% of their mean size), and by at most 0.03."], "outcome": "On the lowest proposed path DFT couldn't converge this step's saddle, so the barrier is only an estimate, which may be too high or too low. The top is no stationary point: DFT relaxed it with its reacting coordinates held where PET-MAD's path was highest, and with springs on any other bond within the adsorbate that was about to part. ", "reaction_energy_eV": {"rev-vdW-DF2": -1.24, "r²SCAN+rVV10": -1.22, "optB88-vdW": -1.26, "RPBE": -0.96, "range": "0.30 eV, 26% of their mean size (0.04 eV without RPBE)", "signs": "agree"}, "in_rev-vdW-DF2": {"apart": {"SiHCl3*": "Cl to 1 Mo (×2)", "SiCl3*": "Cl to 1 Mo (×2); Cl to 2 Mo", "H*": "H to 2 Mo"}, "at_the_top": {"bonds_to_the_slab_Å": {"Cl4–Mo(s)": [2.65], "Cl5–Mo(s)": [2.67]}, "own_bonds_Å": {"Cl1–Si2": 2.03, "Si2–H3": 1.47, "Si2–Cl4": 2.09, "Si2–Cl5": 2.09}, "bader_charge_e": -0.14, "bader_charges_e": {"Cl1": -0.75, "Si2": 2.73, "H3": -0.61, "Cl4": -0.76, "Cl5": -0.76}, "work_function_eV": {"clean": 4.45, "with_it": 3.6}, "d_band_centre_of_the_bonded_atoms_when_clean_eV": -0.15, "largest_move_of_a_slab_atom_Å": 0.11, "wavenumbers_cm-1": "13 23 37 45 105 115 153 161 224 394 477 563 647 703 2263", "structure_Å": "Cl1 0.00 0.00 2.86; Si2 -1.37 -1.39 3.41; H3 -1.52 -1.45 4.87; Cl4 -3.24 -0.95 2.57; Cl5 -0.84 -3.28 2.70; Mo(s) -3.22 -1.67 0.02; Mo(s) -1.17 -3.58 0.06"}}, "notes": ["SiHCl3* is taken as it lands from the gas, with no full bond from its Si to the slab. A form with one may be much lower, and may be the one in which it lands on another face.", "Past the top further bonds part, to give 3 Cl* + H* + Si*, so the path doesn't end at the equation's products, and any backward rate follows only from detailed balance."], "doubts": ["Some of these results are doubtful; see the notes after them."], "notes_on_the_results": {"doubts": ["On PET-MAD the molecule broke as it landed in 57 of 112 tries, so it probably also has a faster way to split than this one."]}, "run_times": ["a search for a fragment's poses with the learned potential PET-MAD (71 atoms): 518 s on 16 vCPUs (AMD EPYC).", "a search for a step's saddles with the learned potential PET-MAD (71 atoms): 1,958 s on 16 vCPUs (AMD EPYC).", "rev-vdW-DF2 search for a saddle and its ends in our DFT code, with the learned potential PET-MAD choosing the steps, 2 runs (71 atoms): 2,813 to 4,682 s each on 16 vCPUs (Intel Xeon).", "rev-vdW-DF2 relaxation of a slab in our DFT code (66 atoms): 29 s on 16 vCPUs (AMD EPYC).", "rev-vdW-DF2 single point on a slab in our DFT code, with a search for lower electronic states, 3 runs (66 to 71 atoms): 27 to 362 s each on 16 vCPUs (AMD EPYC).", "r²SCAN+rVV10 single point on a slab in our DFT code, with a search for lower electronic states, 2 runs (66 to 71 atoms): 185 to 210 s each on 16 vCPUs (AMD EPYC, Intel Xeon).", "optB88-vdW single point on a slab in our DFT code, with a search for lower electronic states, 2 runs (66 to 71 atoms): 40 to 203 s each on 16 vCPUs (AMD EPYC, Intel Xeon).", "RPBE single point on a slab in our DFT code, with a search for lower electronic states, 2 runs (66 to 71 atoms): 35 to 64 s each on 16 vCPUs (AMD EPYC, Intel Xeon).", "searches for saddles and their ends with a learned potential, and not DFT (71 atoms): 21 s on one shared H100.", "rev-vdW-DF2 force constants of an adsorbate by finite differences in our DFT code (71 atoms): 996 s on 16 vCPUs (Intel Xeon)."]}